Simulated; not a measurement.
{"formula": "VPt5P", "space_group": "P4/mmm", "property": "Bader charges", "method": {"name": "r²SCAN, with Bader's analysis of the density", "program": "our DFT code", "known_error": "In our tests on over 100 crystals, our DFT code's and VASP's mean charges of an element differed by 0.01 e in the median, and by about 0.3 e at most, in perchlorates, where our DFT code's match a calculation with all the electrons."}, "notes": ["Sites are numbered by element in the order of the structure's list, and are given only where an element's atoms differ by 0.05 e or more.", "A Bader charge is not an oxidation state: in a salt it's usually smaller, and in an alloy it also counts how the atoms share the space.", "Our own script averages the atoms' charges, and gives any maximum of the density on a bond between two like atoms of a non-metal or metalloid to those atoms.", "Electrons between the atoms, as in an electride, count as an atom's unless the density has a maximum there.", "The values leave out spin–orbit coupling.", "The remaining notes are on the crystal's structure and ground state.", "r²SCAN can give a metal moments that are too large, or that the real one lacks, and can choose the wrong order."], "structure": {"cell": {"a": 3.919, "c": 6.876}, "sites": [["V", "1a", 0, 0, 0], ["Pt", "1c", 0.5, 0.5, 0], ["Pt", "4i", 0, 0.5, 0.2886], ["P", "1d", 0.5, 0.5, 0.5]], "relaxed_in": "r²SCAN", "starting_structure": "a calculated one from the Alexandria database"}, "values": {"mean_charges_e": {"V": 1.42, "Pt": -0.35, "P": 0.31}, "charges_of_unlike_sites_e": {"Pt1": -0.49, "Pt2": -0.31}, "mean_basin_volumes_Å3": {"V": 9.4, "Pt": 17.1, "P": 10.9}}, "ground_state": {"method": "r²SCAN", "program": "our DFT code", "energy_above_hull_meV_per_atom": 0, "magnetic_order": "ferromagnetic"}, "run_times": {"this_property": ["Our DFT code, r²SCAN single point with Bader charges (7 atoms, 968 k-points, spin-polarised): 74 s on 4 vCPUs (AMD EPYC)."]}}